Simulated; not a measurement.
{"formula": "Rb2K2F5", "space_group": "Cmce", "property": "orbital make-up of the electronic states", "method": {"name": "r²SCAN, with Löwdin's projections of the states", "program": "our DFT code", "known_error": "In our tests on 61 crystals, our DFT code and VASP agreed within 0.05 eV on a centre and 1 point on a share nine times in ten, but another choice of orbitals often changes a share by 10 to 60% of itself, and typically moves a centre by 0.1 eV, or by 0.3 for an early metal's d and 0.7 for a metal's p."}, "notes": ["Our DFT code projects the states on free atoms' orbitals, made orthogonal by Löwdin's method, and our own script averages over energy, so counts and shares are approximate.", "A shell's centre is the mean energy of the middle 80% of its filled states, over all its element's atoms, and its marks are the means around their 10% and 90% points. Its count includes its share of the bonds, so a formally empty shell has one too.", "What a shell has below the lowest energy that is counted, as in the 2s bands of N, O and F, is left out, so its count can be short.", "Energies are from the Fermi level, and states are counted down to −12 eV, or −17 for Rb 4p and K 3p. A shell may have gaps between its marks, so its centre is a mean and needn't be a level. Weight in a distant band can pull a mark far out, and the centre too.", "Densities of states are of both spins, and are converged to about 5%, except beside narrow peaks and in dips. Those at the Fermi level are averaged over about 0.1 eV, so beside a steep edge they take in its tail.", "The empty d shells of Rb and K aren't projected on, though those of Ca, Sr and Ba are. So the other atoms' figures take in part of that weight, and can read up to about a fifth higher than they would beside one of those three.", "The rest of the states lies in shells that aren't named, such as most elements' outer s, or in no orbital, as between the atoms. Most metals' empty p shells aren't projected on, so their neighbours' counts and shares take in part of that weight.", "These states are calculated without spin–orbit coupling, which would split Rb 4p.", "The remaining notes are on the crystal's structure and ground state.", "r²SCAN can give a metal moments that are too large, or that the real one lacks, and can choose the wrong order."], "caution": "The crystal's structure or ground state is in some doubt; see the notes after the results.", "values": {"filled_shells": {"Rb 4p": {"electrons_per_atom": 6.0, "centre_eV": -7.41, "lower_mark_eV": -7.7, "upper_mark_eV": -7.2}, "K 3p": {"electrons_per_atom": 6.0, "centre_eV": -9.75, "lower_mark_eV": -10.0, "upper_mark_eV": -9.5}, "F 2p": {"electrons_per_atom": 5.7, "centre_eV": -0.91, "lower_mark_eV": -1.6, "upper_mark_eV": -0.3}}, "states_at_the_fermi_level_per_eV_per_atom": 1.17, "mean_states_per_eV_per_atom_in_ranges_from_the_fermi_level": {"−1.5 to 0 eV": 2.0, "−0.3 to 0 eV": 1.24, "0 to 0.3 eV": 0.37, "0 to 1.5 eV": 0.074}, "shares_at_the_fermi_level_percent": {"F 2p": 98, "the rest": 2}, "states_at_the_fermi_level_per_eV_per_atom_of_its_element": {"F 2p": 2.08}}, "structure": {"cell": {"a": 13.905, "b": 7.055, "c": 7.077}, "sites": [["Rb", "8d", 0.1939, 0, 0], ["K", "8f", 0, 0.1633, 0.3367], ["F", "4a", 0, 0, 0], ["F", "16g", 0.1293, 0.1346, 0.6346]], "relaxed_in": "r²SCAN", "starting_structure": "a calculated one from the Alexandria database"}, "ground_state": {"method": "r²SCAN", "program": "our DFT code", "energy_above_hull_meV_per_atom": 55, "magnetic_order": "ferromagnetic", "kind_of_order_is_decided_in_this_method": false}, "notes_on_the_results": {"notes": ["Within 1.5 eV of the Fermi level the density of states, per eV and atom and averaged over about 0.1 eV, is highest (4.56) at −1.05 eV. It stays above half of that from −1.23 to −0.78 eV. Within 1.5 eV of the Fermi level it is lowest (0.000) at the upper end of that range.", "The remaining notes are on the crystal's structure and ground state.", "The magnetic order is undecided, since the lowest states are too close to rank with confidence.", "The crystal's carriers and moments are those of holes in its anions' p bands. A functional without exact exchange spreads such holes too far, and so can a hybrid on the same symmetric structure. A real crystal would probably trap them, on single anions or in bonds between two, and not be a magnetic metal."]}, "run_times": {"this_property": ["Our DFT code, r²SCAN single point with density of states (18 atoms, 180 k-points, 1,210-point k-mesh for the density of states, spin-polarised): 2.2 min on 16 vCPUs (Intel Xeon)."]}}